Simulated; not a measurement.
{"material": "amorphous Sb₃₉Ge₅Se₅₆", "family": "selector and phase-change alloys", "design": {"base": "Se", "second": "Ge", "second_percent": 5, "third": "Sb", "third_percent": 39, "fourth": null, "fourth_percent": 0}, "nominal_atomic_percent": {"Ge": 5.0, "Sb": 39.0, "Se": 56.0}, "method": "One cell of this glass, which learned potentials quenched from the melt and DFT then relaxed. One cell's values scatter about the glass's. The melts were cooled under a load, which was chosen to bring six trial glasses near their measured densities. So fast a quench leaves more disorder than a real glass has, and the composition may really crystallise or unmix. VASP then calculated the cells in r²SCAN+rVV10 at one k-point, without spin. A cell counts as relaxed if no force is over 0.15 eV/Å. A learned potential proposes how the ions follow a strain or a field, and directions in which it slides are pinned. That can leave one cell's modulus a fifth too high. The moduli are Voigt's averages, an upper bound. Neighbours are counted within 0.4 Å of the sum of their covalent radii but not across four-membered rings, and their means are over the atoms. The mean bond length averages each kind of bond's median. The formation energy is from the elements' crystals and molecules, whose runs had their own cutoff and k-meshes, with no correction. The electrons' responses are plain r²SCAN's. The spectrum is of independent electrons on a finer mesh, with the empty bands raised by HSE06's shift. Tauc's line is fitted where α is 100,000 to 400,000 per cm. The index is at 1550 nm, from that spectrum alone. The index leaves out the defects' absorption, below the Tauc gap or under 0.25 eV in r²SCAN. A nearly gapless cell's index can be a fifth from the others'.", "check_against_measurements": {"summary": "Against measurements on chalcogenide films and glasses, this method's mean error, and its root-mean-square error in a change, were: density 3% low and 4% (32 cases, and 1 with no value); Young's modulus 14% low and 20% (32 cases); index 7% high and 11% (18 cases); dielectric constant κ 4% high and 24% (8 cases, and 2 with no value); Tauc gap 22% low and 29% (27 cases). Over amorphous materials of all sorts, they were 1% high and 2% for 50 bond lengths, and 1% high and 13% for 53 coordination numbers. Between like materials the Tauc gap did no better than predicting no change. There were too few cases to judge dielectric constant κ. No formation energy or thermal conductivity was compared.", "properties": {"density": {"bar": "met", "least_change_taken_as_resolved": "10%"}, "Young's modulus": {"bar": "missed, with an error in a change of 20%, against a bar of 13% and 44% for predicting no change", "least_change_taken_as_resolved": "22%"}, "refractive index": {"bar": "missed, with an error in a change of 11%, against a bar of 3.5% and 22% for predicting no change", "least_change_taken_as_resolved": "13%"}, "mean bond length": {"bar": "missed, with an error in a change of 2.7% among films, against a bar of 2% and 22% for predicting no change", "least_change_taken_as_resolved": "4%"}, "mean coordination number": {"bar": "missed, with an error in a change of 13% (15% among films), against a bar of 10% and 69% for predicting no change", "least_change_taken_as_resolved": "17%"}}, "failed": {"Tauc gap, between like materials": "an error in a change of 29%, against a bar of 9% and 24% for predicting no change"}}, "atoms_in_the_cell": {"Ge": 5, "Sb": 38, "Se": 55}, "density_g_per_cm3": 5.099, "youngs_modulus_gpa": 18.307, "mean_coordination": 2.694, "mean_bond_length_angstrom": 2.638, "formation_energy_ev_per_atom": -0.165, "static_dielectric_constant": 30.824, "refractive_index": 3.405, "tauc_gap_ev": 1.166, "bulk_modulus_gpa": 14.848, "shear_modulus_gpa": 7.071, "electronic_dielectric_constant": 10.968, "hse06_gap_between_levels_at_gamma_ev": 1.331, "failures": [], "structure_from_the_learned_potential": {"cubic_cell_side_angstrom": 14.308, "positions_angstrom": {"Ge": [[13.92, 1.617, 0.691], [4.729, 4.641, 8.586], [6.715, 9.449, 12.454], [13.112, 7.974, 12.243], [10.209, 12.088, 2.189]], "Sb": [[10.817, 14.203, 11.616], [0.359, 8.025, 4.721], [9.199, 11.891, 10.715], [8.951, 1.268, 0.885], [6.287, 13.519, 5.645], [1.472, 4.402, 12.744], [4.124, 12.531, 8.615], [6.021, 4.588, 4.752], [7.528, 6.202, 1.647], [4.093, 0.028, 2.076], [1.325, 8.583, 13.055], [2.213, 4.707, 5.748], [10.149, 4.742, 3.321], [6.13, 10.641, 6.063], [0.334, 13.61, 12.218], [11.29, 11.452, 5.688], [8.752, 5.343, 7.598], [4.529, 9.582, 8.873], [9.115, 9.111, 8.215], [0.2, 11.116, 7.631], [1.469, 11.717, 3.935], [12.092, 7.673, 1.656], [13.364, 5.768, 9.669], [1.274, 9.123, 9.432], [14.192, 4.599, 2.646], [6.656, 11.254, 1.417], [4.25, 1.567, 6.88], [4.561, 3.8, 0.102], [7.429, 2.561, 12.024], [7.816, 13.989, 9.244], [11.696, 0.382, 7.794], [12.804, 11.441, 14.272], [6.691, 6.395, 10.611], [12.48, 0.706, 3.715], [3.154, 10.089, 2.216], [12.85, 3.672, 6.511], [6.848, 13.947, 2.876], [2.247, 0.631, 10.453]], "Se": [[0.852, 6.801, 6.937], [4.289, 13.45, 11.035], [12.9, 9.354, 6.316], [12.883, 13.052, 10.372], [12.24, 5.755, 12.016], [6.645, 0.906, 13.947], [5.129, 5.879, 2.66], [13.612, 1.701, 12.664], [5.534, 9.912, 3.43], [10.795, 2.153, 5.942], [1.278, 10.701, 11.489], [13.45, 2.16, 8.566], [14.083, 13.825, 1.74], [8.89, 10.174, 2.258], [8.534, 9.698, 5.716], [11.42, 9.282, 13.3], [6.957, 7.245, 7.997], [4.134, 2.741, 4.476], [1.707, 13.569, 8.249], [10.557, 5.695, 0.904], [8.448, 8.092, 11.595], [4.425, 6.035, 6.364], [8.772, 4.812, 10.179], [12.296, 11.024, 2.521], [7.954, 3.564, 2.371], [6.301, 2.847, 7.791], [13.0, 8.43, 9.814], [12.503, 6.588, 4.172], [9.827, 1.42, 9.638], [0.506, 9.938, 0.782], [2.249, 10.469, 6.095], [1.545, 5.804, 10.451], [10.207, 13.116, 0.076], [8.644, 13.659, 6.796], [2.018, 5.936, 3.384], [9.964, 13.793, 3.788], [6.705, 4.811, 13.246], [1.504, 2.888, 1.327], [11.913, 2.502, 1.616], [14.184, 6.488, 0.669], [10.699, 7.005, 7.459], [3.531, 2.836, 12.151], [3.225, 5.949, 13.919], [6.016, 8.711, 0.262], [2.701, 3.233, 8.285], [7.214, 11.754, 12.579], [11.043, 11.28, 8.271], [3.124, 13.635, 4.399], [13.27, 13.256, 5.789], [9.774, 2.646, 13.084], [0.184, 2.576, 4.825], [4.645, 8.847, 11.351], [6.793, 10.965, 8.886], [3.694, 12.11, 0.686], [8.634, 6.72, 4.05]]}}, "structure_relaxed_by_dft": {"cubic_cell_side_angstrom": 14.486, "positions_angstrom": {"Ge": [[14.023, 1.639, 0.659], [4.613, 5.11, 8.402], [6.85, 9.531, 12.726], [13.615, 7.897, 13.012], [10.619, 12.151, 2.291]], "Sb": [[10.971, 14.384, 11.871], [0.185, 8.201, 4.628], [9.277, 12.043, 10.964], [8.95, 1.235, 1.021], [6.444, 13.628, 5.991], [1.514, 4.304, 12.782], [4.09, 12.531, 8.632], [6.091, 4.825, 4.609], [7.453, 6.619, 1.227], [4.291, 0.106, 2.352], [1.654, 8.989, 13.04], [2.256, 5.002, 5.506], [9.961, 4.781, 3.149], [6.262, 10.691, 6.287], [0.334, 13.784, 12.269], [11.241, 11.444, 5.903], [8.939, 5.339, 7.94], [4.705, 9.62, 9.124], [9.274, 9.129, 8.561], [0.048, 11.084, 7.701], [1.518, 12.039, 4.022], [11.632, 7.883, 1.791], [13.604, 5.756, 10.017], [1.28, 8.991, 9.324], [14.152, 4.845, 2.56], [6.977, 11.605, 1.809], [4.254, 1.899, 6.826], [4.511, 3.758, 0.113], [7.471, 2.367, 12.242], [8.002, 14.134, 9.362], [11.931, 0.289, 7.818], [12.935, 11.539, 14.343], [6.807, 6.375, 10.903], [12.769, 0.678, 3.716], [3.258, 10.388, 2.296], [12.938, 3.74, 6.644], [7.032, 14.161, 3.232], [2.174, 0.622, 10.399]], "Se": [[0.715, 6.81, 6.779], [4.29, 13.677, 10.953], [12.928, 9.373, 6.407], [12.967, 13.209, 10.506], [12.733, 5.713, 12.464], [6.663, 0.805, 14.237], [5.184, 5.955, 2.389], [13.753, 1.663, 12.779], [5.665, 10.187, 3.582], [11.029, 2.052, 5.973], [1.363, 10.793, 11.244], [13.813, 1.995, 8.408], [14.247, 13.987, 1.655], [9.115, 10.474, 2.896], [8.648, 9.624, 6.036], [11.723, 9.355, 13.399], [7.082, 7.164, 8.283], [4.265, 2.901, 4.35], [1.744, 13.649, 8.238], [10.684, 5.617, 0.802], [8.535, 8.04, 11.972], [4.524, 6.419, 6.087], [8.887, 4.793, 10.536], [12.714, 10.996, 2.434], [7.923, 3.4, 2.29], [6.239, 3.268, 7.736], [13.359, 8.343, 10.068], [12.494, 6.75, 4.145], [10.001, 1.344, 9.852], [0.97, 10.579, 0.422], [2.104, 10.564, 6.103], [1.661, 5.815, 10.573], [10.293, 12.808, 0.08], [8.88, 13.662, 6.94], [1.814, 6.265, 3.152], [10.373, 13.993, 3.753], [6.708, 4.614, 13.399], [1.347, 3.033, 1.289], [12.015, 2.41, 1.701], [14.024, 7.332, 0.959], [10.835, 7.061, 7.759], [3.499, 2.618, 12.374], [3.208, 5.908, 13.959], [6.043, 8.8, 0.374], [2.597, 3.554, 8.045], [7.265, 11.87, 12.712], [11.129, 11.236, 8.506], [3.296, 13.804, 4.634], [13.315, 13.224, 5.914], [9.807, 2.527, 13.327], [0.111, 3.102, 4.752], [4.779, 8.929, 11.633], [6.894, 11.071, 9.029], [4.036, 12.397, 0.873], [8.569, 6.935, 3.673]]}}, "run_times": ["melt and quench on a learned NEP in LAMMPS, and an anneal on PET-MAD-S 1.6, 6 runs (98 to 102 atoms): 1,221 to 1,324 s each on 4 vCPUs (AMD EPYC).", "r²SCAN+rVV10 relaxation in VASP, 6 runs (98 to 102 atoms): 590 to 1,713 s each on 16 vCPUs (AMD EPYC, Intel Xeon).", "r²SCAN response to a field in VASP, with no result: 7,030 s on 16 vCPUs (AMD EPYC).", "r²SCAN+rVV10 elastic constants in VASP, 5 runs (98 to 102 atoms): 933 to 1,772 s each on 16 vCPUs (AMD EPYC).", "HSE06 levels in VASP, 3 runs (98 to 102 atoms): 206 to 250 s each on 16 vCPUs (AMD EPYC).", "r²SCAN optical spectrum in VASP, 3 runs (98 to 102 atoms): 346 to 691 s each on 16 vCPUs (AMD EPYC, Intel Xeon).", "r²SCAN response to a field in VASP, 2 runs (98 to 102 atoms): 1,951 to 4,708 s each on 16 vCPUs (AMD EPYC, Intel Xeon).", "r²SCAN+rVV10 force constants in VASP, 2 runs (98 to 102 atoms): 429 to 544 s each on 16 vCPUs (AMD EPYC, Intel Xeon)."]}